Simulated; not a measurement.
{"formula": "Ce2Rh3Bi5", "space_group": "Cmc2_1", "property": "magnetic ground state among collinear orders", "method": {"name": "r²SCAN", "program": "dft", "known_error": "On compounds of Ce, Yb and the actinides in our tests, it told rightly whether a magnet has a net moment or is an antiferromagnet in 29 of 41, and gave moments to 30 of 43 that have no magnetic order. Its competing phases and elements may have used any of our builds. Put on one zero, their energies agreed within 0.13 meV per atom in nine of ten, but about one magnetic run in fifty ended in another state."}, "notes": ["The moments are spins alone, and a site's is that within a sphere whose radius is about 0.4 of its atom's shortest bond.", "A label such as Ce1 counts that element's sites, in the structure's order.", "The polarisation is averaged over about 0.1 eV.", "r²SCAN leaves the 4f electron of trivalent Ce at the Fermi level, which can make an insulator a metal. A partly filled 4f shell has several states in r²SCAN, and a calculation can end in one that is up to 0.1 eV per atom above the lowest.", "r²SCAN can give a metal moments that are too large, or that the real one lacks, and can choose the wrong order.", "The moment on Ce is the spin alone, without the orbital moment, which opposes the spin and is usually larger."], "caution": "Some of these results are doubtful; see the notes after them.", "values": {"magnetic_order": "ferrimagnetic", "kind_of_order_is_decided_in_this_method": false, "net_moment_μB_per_formula_unit": 0.17, "magnetisation_T": 0.008, "site_moments_μB": {"Ce1": -0.93, "Ce2": 1.07}, "spin_polarisation_at_fermi_level_percent": 29, "list_of_orders": [{"order": "the ground state's order (spins opposed in none of the Ce1–Ce1 pairs at 4.05 Å, none at 4.71 Å, all of the Ce1–Ce2 pairs at 5.76 Å and none of the Ce2–Ce2 pairs at 6.35 Å) with another filling of the orbitals", "energy_meV_per_magnetic_atom": -38}, {"order": "spins opposed in all of the Ce1–Ce1 pairs at 4.05 Å, none at 4.71 Å, half of the Ce1–Ce2 pairs at 5.76 Å and all of the Ce2–Ce2 pairs at 6.35 Å", "energy_meV_per_magnetic_atom": -36}, {"order": "spins opposed in none of the Ce1–Ce1 pairs at 4.05 Å, none at 4.71 Å, half of the Ce1–Ce2 pairs at 5.76 Å and all of the Ce2–Ce2 pairs at 6.35 Å", "energy_meV_per_magnetic_atom": -35}, {"order": "the ground state's order (spins opposed in none of the Ce1–Ce1 pairs at 4.05 Å, none at 4.71 Å, all of the Ce1–Ce2 pairs at 5.76 Å and none of the Ce2–Ce2 pairs at 6.35 Å)", "energy_meV_per_magnetic_atom": 0}]}, "structure": {"cell": {"a": 4.706, "b": 27.276, "c": 7.608}, "sites": [["Ce", "4a", 0, 0.0255, 0], ["Ce", "4a", 0, 0.3327, 0.0317], ["Rh", "4a", 0, 0.1, 0.7583], ["Rh", "4a", 0, 0.2742, 0.5569], ["Rh", "4a", 0, 0.4479, 0.7895], ["Bi", "4a", 0, 0.0955, 0.376], ["Bi", "4a", 0, 0.2021, 0.8319], ["Bi", "4a", 0, 0.2145, 0.2589], ["Bi", "4a", 0, 0.379, 0.5073], ["Bi", "4a", 0, 0.4555, 0.1678]], "relaxed_in": "r²SCAN", "starting_structure": "a calculated one from the Materials Project"}, "ground_state": {"method": "r²SCAN", "program": "dft", "energy_above_hull_meV_per_atom": 58}, "notes_on_the_results": {"notes": ["By their coarse meshes of k-points, the list's energies can be several meV off.", "The magnetic order is undecided, since the lowest states are too close to rank with confidence. One of them has a net moment of 1.0 μB per formula unit, and the values are for another. Spins are parallel out to 4.71 Å, and opposed in all of the Ce1–Ce2 pairs at 5.76 Å and in all at 6.07 Å.", "This is the lowest state found from 13 collinear starts. The list's distances and energies, per Ce, are from rougher runs with fewer k-points, on the structure relaxed from parallel spins. With the two compared states relaxed and with the full k-points, the lowest of them no longer lies lower. Some spins of a parallel start turned over by themselves, so there is no relaxed parallel state to compare with. The list leaves out further states, from −35 up.", "Its bands and formation energy have no values with spin–orbit coupling, since the further runs for that didn't find the crystal's magnetic state again.", "The sizes of their spin moments in μB with the coupling, and in brackets without it, are: Ce 0.92 to 1.08 (0.93 to 1.07), net 0.15 (2.13) per formula unit."]}}